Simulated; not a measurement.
{"formula": "MgH2", "space_group": "P4_2/mnm", "property": "the cohesive energy", "method": {"name": "diffusion Monte Carlo on cohesion, starting from the crystal as relaxed in r²SCAN", "program": "QMCPACK 4.4.0; Quantum ESPRESSO 7.5", "as_run": ["QMCPACK calculated the energy by diffusion Monte Carlo, with the nodes of LDA's orbitals, for the structure that r²SCAN relaxed, and moved no atom."], "by_quantity": ["cohesive energy: diffusion Monte Carlo"], "in_general": "Fixed-node diffusion Monte Carlo on LDA's orbitals with ccECP pseudopotentials, extrapolated from two supercells and two time steps, without vibrations or spin–orbit coupling. In our tests this set-up missed twelve simple crystals' measurements without zero-point energy (Goldzak et al., 2022) by 0.05 eV per atom on average and 0.12 at most. r²SCAN's average was 0.06. This set-up missed some compounds of Ti or later groups' metals by up to 0.8. Quantum ESPRESSO gives the crystal's orbitals and size corrections, and QMCPACK its energy. The free atoms are QMCPACK's on PySCF's orbitals, or PySCF's alone for H, Li, Be, Na and Mg. Our own scripts extrapolate the energies.", "caveats": ["The error is that of the walks' statistics and of the extrapolation from two supercells to an endless crystal, with an allowance for the fixed nodes and the pseudopotentials. That allowance, 0.06 eV per atom, mostly cancels between two forms of one formula. But a run scatters by about 0.02, or about its statistical error where that is larger, and such scatter doesn't cancel."]}, "notes": ["QMCPACK calculated the energy by diffusion Monte Carlo, with the nodes of LDA's orbitals, for the structure that r²SCAN relaxed, and moved no atom.", "The error is that of the walks' statistics and of the extrapolation from two supercells to an endless crystal, with an allowance for the fixed nodes and the pseudopotentials. That allowance, 0.06 eV per atom, mostly cancels between two forms of one formula. But a run scatters by about 0.02, or about its statistical error where that is larger, and such scatter doesn't cancel. The statistical error is a chosen aim, which longer walks would lower."], "values": {"cohesive_energy_by_diffusion_Monte_Carlo_in_eV_per_atom": 2.35, "correction_by_diffusion_Monte_Carlo_to_the_cohesive_energy_in_eV_per_atom": -0.04}, "structure": {"cell": {"a": 4.484, "c": 2.997}, "sites": [["Mg", "2a", 0, 0, 0], ["H", "4f", 0.3047, 0.3047, 0]], "relaxed_in": "r²SCAN", "starting_structure": "a measured one from the Crystallography Open Database"}, "notes_on_the_results": {"notes": ["Cohesive energy by diffusion Monte Carlo: 2.35 ± 0.07 eV per atom, from free atoms with the same pseudopotentials, without zero-point motion.", "r²SCAN itself gives 2.39 eV per atom, so the correction by diffusion Monte Carlo is −0.04 ± 0.07.", "The walks were in supercells of 36 and 144 atoms at a time step of 0.025 Ha⁻¹, and in the smaller at 0.05 too. Their cohesive energies were first corrected in LDA, by −0.010 and +0.000 eV per atom for their k-points, and by −0.128 and −0.032 for their size, after Kwee, Zhang and Krakauer (2008). The extrapolation to an endless crystal then changes the larger's by +0.008, and that to no time step by −0.008. The walks' statistics alone give an error of 0.006. In our tests this set-up bound four binary compounds of Mg or Al too weakly, by 0.05 to 0.12 eV per atom, so the cohesive energy of MgH₂ may be too low by about that much."], "on_the_method": {"caveats": ["The walks' statistics alone give an error of 0.006. In our tests this set-up bound four binary compounds of Mg or Al too weakly, by 0.05 to 0.12 eV per atom, so the cohesive energy of MgH₂ may be too low by about that much."], "uncertainty_of_the_calculation": {"cohesive energy": "0.07 eV per atom"}}}, "run_times": {"this_calculation": ["Quantum ESPRESSO, LDA ground states without and with the KZK finite-size correction (6 atoms, 288 k-points, 180 Ry cutoff): 21 s on 16 vCPUs (AMD EPYC)."]}}